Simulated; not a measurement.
{"formula": "Cu2Au2Sn", "space_group": "P4/mbm", "property": "plasma frequency and Fermi velocity", "method": {"name": "r²SCAN", "program": "The DFT code and BoltzTraP2 26.3.1", "known_error": "In our tests on 28 metals, its plasma frequencies missed the measured ones by 13% in the median and were mostly too high, most of all in the magnets Fe and FeSn, at 1.7 and 2.6 times the measured."}, "notes": ["BoltzTraP2 interpolated the bands from 2051 irreducible k-points. The sums over the Fermi surface are at 300 K, without spin–orbit coupling. The plasma frequency is Drude's, unscreened. All electrons are taken to have one mean free path λ, which isn't calculated. Correlations that make electrons heavier are left out."], "structure": {"cell": {"a": 6.963, "c": 3.384}, "sites": [["Cu", "4g", 0.1342, 0.6342, 0], ["Au", "4h", 0.342, 0.842, 0.5], ["Sn", "2a", 0, 0, 0]], "relaxed_in": "r²SCAN", "starting_structure": "a calculated one from the Alexandria database"}, "values": {"plasma_frequency_eV": 5.83, "rms_fermi_velocity_1e5_m_per_s": 9.47, "resistivity_times_mean_free_path_1e-16_ohm_m2": 14.4, "lowest_plasma_frequency_eV": 5.32, "highest_plasma_frequency_eV": 6.07, "resistivity_times_mean_free_path_along_best_axis_1e-16_ohm_m2": 13.3, "resistivity_times_mean_free_path_along_worst_axis_1e-16_ohm_m2": 17.1}, "ground_state": {"method": "r²SCAN", "program": "dft", "energy_above_hull_meV_per_atom": 89, "magnetic_order": "none"}, "notes_on_the_results": {"notes": ["The plasma frequency is 6.07 eV in the ab plane and 5.32 along c, with a root mean square of 5.83. On their own k-mesh, these sums have 0.24 states per eV and atom at the Fermi level.", "The resistivity times λ is 13.3 × 10⁻¹⁶ Ω m² in the ab plane and 17.1 along c, with a harmonic mean of 14.4."]}, "run_times": {"this_property": ["r²SCAN single point with band energies (10 atoms, 256 k-points, bands at 60 k-points): 26 s on 4 vCPUs (Intel Xeon).", "r²SCAN single point with band energies, 10 runs (10 atoms, 256 k-points): from 8 s (bands at 315 k-points) to 24 s (bands at 784 k-points) on 16 vCPUs, summing to 2.8 min.", "BoltzTraP2, band interpolation and Boltzmann transport, 5 runs (10 atoms, 7 bands): from 14 s (315 irreducible k-points) to 50 s (2,051 irreducible k-points) on 4 vCPUs (AMD EPYC), summing to 2.1 min.", "Together these used 55 vCPU-minutes."]}}